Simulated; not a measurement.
{"formula": "MgCO3", "space_group": "R-3c", "property": "the elastic constants, and the bulk, shear and Young's moduli", "method": {"name": "small strains, starting from the crystal as relaxed in optB86b-vdW", "program": "VASP 6.6.1", "run_in": "optB86b-vdW", "as_run": ["VASP strained the relaxed crystal, in optB86b-vdW."], "by_quantity": ["bulk modulus: optB86b-vdW, Hill's mean"], "in_general": "The cell is strained slightly along each independent direction, its atoms are relaxed, and the elastic constants are read from the stresses, in the ground state's own method and magnetic order. The moduli are Hill's means for a dense polycrystal at 0 K. They say how a perfect crystal gives at first, and nothing of when it yields or breaks. Our DFT code, VASP or ABINIT gives the forces and stresses, and our own scripts fit the constants to them. Outside our DFT code they also relax the atoms, and they correct VASP's stress for its cutoff."}, "notes": ["VASP strained the relaxed crystal, in optB86b-vdW."], "structure": {"cell": {"a": 4.662, "c": 14.978}, "sites": [["Mg", "6b", 0, 0, 0], ["C", "6a", 0, 0, 0.25], ["O", "18e", 0.2776, 0, 0.25]], "relaxed_in": "optB86b-vdW", "starting_structure": "a measured one from the Crystallography Open Database"}, "values": {"bulk_modulus_in_GPa": 111, "shear_modulus_in_GPa": 68, "Young's_modulus_in_GPa": 169}, "notes_on_the_results": {"notes": ["Elastic constants in GPa (atoms relaxed under strains of about 1%, x along a and y in the plane of a and b): C₁₁ = 255, C₁₂ = 72.5, C₁₃ = 57.4, C₃₃ = 150, C₄₄ = 56.2, C₁₄ = 20.3.", "A polycrystal, by Hill's mean: bulk modulus 111 GPa, shear modulus 68.0 GPa, Young's modulus 169 GPa, Poisson's ratio 0.25."]}, "run_times": {"this_calculation": ["The learned potential PET-OMat, finite-difference Hessian to precondition DFT's relaxation, 4 runs (10 atoms): 9 to 10 s each on 4 vCPUs (AMD EPYC), summing to 37 s.", "VASP, optB86b-vdW relaxation in a fixed cell for the elastic constants, 4 runs (10 atoms, 200 k-points): from 81 s (2 steps) to 2.8 min (3 steps) on 16 vCPUs, summing to 8.5 min.", "Together these used 2.3 vCPU-hours."]}}